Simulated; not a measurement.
{"formula": "BaY2S4", "space_group": "Pnma", "property": "large polarons", "method": {"name": "r²SCAN+rVV10, by Fröhlich's model and Feynman's solution of it, from the band masses, the Born charges and the vibrations at Γ, with the response to a field in r²SCAN", "program": "dft", "known_error": "In our tests on six simple semiconductors and halides, the electrons' coupling lay within 20% of the value that follows from measurements in five (listed by Devreese, arXiv:cond-mat/0004497) and was half of it in CuCl (whose measured phonon we took from memory), and holes, edges of d or f bands and compounds of Pb, Bi or Po weren't tested."}, "notes": ["Masses are in electron masses, at the polar phonons' energy from each band edge, and α is the Fröhlich coupling. The model leaves out short-range forces, which can trap a carrier whatever its α.", "The remaining notes are on the crystal's structure and ground state.", "The gap in r²SCAN+rVV10 is typically 20 to 30% too narrow, by our tests."], "structure": {"cell": {"a": 12.217, "b": 4.031, "c": 14.492}, "sites": [["Ba", "4c", 0.2424, 0.25, 0.1618], ["Y", "4c", 0.0678, 0.25, 0.3916], ["Y", "4c", 0.0788, 0.25, 0.8984], ["S", "4c", 0.0818, 0.25, 0.5774], ["S", "4c", 0.2925, 0.25, 0.8358], ["S", "4c", 0.3748, 0.25, 0.5234], ["S", "4c", 0.478, 0.25, 0.283]], "relaxed_in": "r²SCAN+rVV10", "starting_structure": "a calculated one from the Materials Project"}, "values": {"electron_frohlich_coupling": 1.58, "electron_polaron_binding_meV": 61, "electron_polaron_mass_m_e": 0.72, "hole_frohlich_coupling": 2.23, "hole_polaron_binding_meV": 88, "hole_polaron_mass_m_e": 1.8, "mean_longitudinal_polar_phonon_meV": 38}, "ground_state": {"method": "r²SCAN+rVV10", "program": "dft", "energy_above_hull_meV_per_atom": 0, "magnetic_order": "none"}, "notes_on_the_results": {"notes": ["ε∞ is 5.48 and ε₀ is 13.8, and 1/ε∞ − 1/ε₀, as a mean over directions, is 0.110. The longitudinal polar modes that screen most lie between 31 and 43 meV.", "Electrons, at Γ: the conductivity mass is 0.52, and α uses ⟨√m⟩² = 0.56. Summed over the polar modes, α is 1.58, and with a mean phonon of 38 meV the length √(ħ/2mω) is 13.4 Å. The polaron is bound by 61.2 meV, and its mass is 0.72. By direction and band, the masses run from about 0.31 to 1.0 or more, so one mass stands for them only roughly.", "Holes, at Γ: the conductivity mass is 0.92, and α uses ⟨√m⟩² = 1.1. Summed over the polar modes, α is 2.23, and with a mean phonon of 38 meV the length √(ħ/2mω) is 9.3 Å. The polaron is bound by 88.2 meV, and its mass is 1.8. With the band's anisotropy, the coupling is taken to add to the polaron's mass as α = 3.08 would in a round band. By direction and band, the masses run from about 0.37 to 3.0 or more, so one mass stands for them only roughly."]}, "run_times": {"this_property": ["r²SCAN+rVV10 finite-difference Γ-point phonons with their ground state (28 atoms, 24 k-points): 4.2 min on 16 vCPUs (AMD EPYC).", "r²SCAN DFPT permittivity and Born charges with their ground state (28 atoms, 24 k-points, further k-points of its own for the field's response): 65 s on 16 vCPUs (AMD EPYC).", "r²SCAN+rVV10 single point with band energies (28 atoms, 12 k-points, bands at 56 k-points): 26 s on 16 vCPUs (AMD EPYC).", "Together these used 91 vCPU-minutes."]}}